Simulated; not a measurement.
{"material": "P-3m1 Co₂AlSi₂(0001) on Cmce Ga(001)", "family": "joints between two conductors", "design": {"substrate": "Ga", "film": "Co2AlSi2", "fit": 1}, "method": "One abrupt interface between two stoichiometric slabs in vacuum, at 0 K, with the film strained to the substrate. Indices are on the axes of each space group's standard setting. Each crystal was relaxed beforehand in r²SCAN+rVV10 in VASP. The learned potential PET-MAD ranked its faces and endings, and with D3 chose the arrangement, and but for magnetic metals and some other magnets set the film's thinning and inner displacements and each slab's far face, which DFT holds as they are. r²SCAN+rVV10 in our DFT code (PAW, 480 eV, dipole correction) relaxed up to 6 Å on each side of the interface, and the same atoms of each slab alone, for up to three pairs of endings. The values are those of the pair with the highest work of separation less the cost of its two cuts, which is the potential's less what the bare slabs gain in DFT.", "check_against_measurements": {"summary": "The works were compared with published values for 30 pairs. The 6 pairs of solid elements, whose values rest on estimated surface energies, were 0.27 J/m² off (root mean square), but the 24 of a metal on a carbide, nitride or boride, mostly measured as liquid drops and then raised by 28% (the median by which the solid metals' calculated surface energies exceed their liquids' measured surface tensions), were 1.3 J/m² too high on average, and their differences hardly beat predicting none (1.15 against 1.26 J/m²). The work functions of 41 faces, nearly all of elements, were 0.31 eV off, and 0.11 eV too low on average. Works between other compounds, and the distance, are unchecked. About a fifth of the library was added after this comparison: most of its magnets, ordered alloys and semimetals, every crystal of over 24 atoms, and those with Pr, Nd or a noble gas.", "properties": {"work of separation": {"bar": "missed, with an error in a change of 1.18 J/m², against a bar of 0.45 and 1.44 for predicting no change", "least_change_taken_as_resolved": "1.45 J/m²"}, "contact potential": {"bar": "missed, with an error in a change of 0.41 eV, against a bar of 0.30 and 0.82 for predicting no change", "least_change_taken_as_resolved": "0.45 eV"}}}, "warnings": ["Nothing tests how far the two crystals would react in time, or whether this interface could be grown. Other faces, endings or oxygen contents can give very different values."], "caution": "Some of these results are doubtful; see the notes after them.", "substrate": {"formula": "Ga", "space_group": "Cmce", "lattice_lengths_A": [4.465, 7.564, 4.483], "face": "(001)", "cells_in_the_ending": 1, "outer_planes_before_relaxing": "Ga, Ga at 0.8 Å, Ga at 2.2 Å, Ga at 3.0 Å", "bare_work_function_eV": 4.22}, "film": {"formula": "Co2AlSi2", "space_group": "P-3m1", "lattice_lengths_A": [3.884, 3.884, 4.58], "face": "(0001)", "cells_in_the_ending": 1, "outer_planes_before_relaxing": "Si, Co at 0.9 Å, Al at 1.6 Å, Co at 2.3 Å", "on_the_relaxed_bare_face": "each element's outermost atom lies at a depth of 0.0 Å for Si, 0.8 Å for Co and 1.5 Å for Al", "note": "The lattice lengths are the unstrained crystal's, and the bare levels the strained film's.", "bare_work_function_eV": 5.02}, "fit": "4 cells of Co₂AlSi₂(0001) on 3 of Ga(001), with [2-1-10] along [010], in 50.7 Å² and 96 atoms; the film is strained by −0.4% and −2.6% in the plane and +1.0% along its normal", "values": {"work_of_separation_J_per_m2": 1.89, "shortest_distance_across_A": 2.34, "contact_potential_eV": 0.8}, "standard_errors": {}, "definitions": {"work_of_separation_J_per_m2": "The energy to part the interface into two relaxed slabs, with the film still strained.", "shortest_distance_across_A": "The shortest distance between an atom of the substrate and one of the film.", "contact_potential_eV": "The film's work function less the substrate's, on the bare faces that join."}, "search": ["the learned potential PET-MAD, with D3's dispersion, relaxed 32 placings, and has a work of separation of 2.18 J/m² for this one", "Ga ends, before relaxing and in one cell of its face, in Ga, Ga at 0.8 Å, Ga at 2.2 Å, Ga at 3.0 Å", "Co₂AlSi₂ ends, before relaxing and in one cell of its face, in Si, Co at 0.9 Å, Al at 1.6 Å, Co at 2.3 Å"], "other_endings": [], "bonding": "shortest distance across 2.34 Å (Co–Ga, the film's atom first); contacts within 1.17 times their covalent radii and 0.7 Å of both atoms' shortest: Co–Ga 7.9 per nm² at 2.34–2.38 Å, Si–Ga 15.8 per nm² at 2.51–2.70 Å", "structure": {"cell_A": [[-6.514, 3.845, 0.0], [-0.147, -7.69, 0.0], [0.0, 0.0, 40.32]], "symbols": "Ga Ga Ga Ga Ga Ga Ga Ga Ga Ga Ga Ga Ga Ga Ga Ga Ga Ga Ga Ga Ga Ga Ga Ga Ga Ga Ga Ga Ga Ga Ga Ga Ga Ga Ga Ga Si Co Al Co Si Si Co Al Co Si Si Co Al Co Si Si Co Al Co Si Si Co Al Co Si Si Co Al Co Si Si Co Al Co Si Si Co Al Co Si Si Co Al Co Si Si Co Al Co Si Si Co Al Co Si Si Co Al Co Si", "substrate_atoms": 36, "positions_from_the_learned_potential_A": [[-2.36, -1.97, 7.36], [-0.14, -3.14, 7.33], [-3.42, -0.48, 9.35], [-5.51, 0.73, 9.89], [-2.15, -1.32, 11.53], [-0.12, -2.52, 12.25], [-3.38, -0.6, 13.74], [-5.46, 0.52, 14.54], [-2.5, -1.4, 16.07], [-0.19, -2.18, 16.58], [-3.28, 0.27, 19.12], [-6.46, 1.98, 19.14], [-4.48, 1.88, 7.36], [-2.26, 0.7, 7.33], [-5.69, -4.32, 9.35], [-1.27, -6.96, 9.89], [-4.27, 2.52, 11.53], [-2.24, 1.32, 12.25], [-5.5, 3.25, 13.74], [-1.06, 0.51, 14.68], [-4.35, -5.21, 15.88], [-2.31, 1.29, 17.01], [-5.7, -3.79, 17.47], [-0.25, -6.04, 19.14], [-0.24, -5.81, 7.36], [-4.53, -3.14, 7.33], [-1.3, -4.32, 9.35], [-3.39, -3.12, 9.89], [-6.54, -1.32, 11.53], [-4.51, -2.52, 12.25], [-1.25, -4.44, 13.74], [-3.29, -3.27, 14.47], [-6.57, -1.4, 16.14], [-4.47, -1.42, 17.69], [-1.39, -4.0, 18.01], [-3.64, -3.82, 19.08], [-0.11, -1.97, 32.99], [-4.42, 1.88, 32.24], [-5.55, -0.04, 31.54], [-0.1, -1.96, 30.67], [-4.41, 1.89, 29.87], [-0.1, -1.96, 28.44], [-4.42, 1.89, 27.6], [-5.55, -0.03, 26.84], [-0.1, -1.95, 26.08], [-4.41, 1.9, 25.24], [-0.1, -1.96, 23.84], [-4.42, 1.89, 22.99], [-5.55, -0.03, 22.24], [-0.1, -1.96, 21.47], [-4.39, 1.94, 20.67], [-3.36, -0.05, 32.99], [-1.16, -0.05, 32.24], [-2.3, -1.96, 31.54], [-3.36, -0.04, 30.67], [-1.16, -0.03, 29.87], [-3.36, -0.04, 28.44], [-1.16, -0.04, 27.6], [-2.29, -1.96, 26.84], [-3.35, -0.03, 26.08], [-1.15, -0.02, 25.25], [-3.36, -0.04, 23.84], [-1.16, -0.03, 23.0], [-2.29, -1.95, 22.26], [-3.35, -0.02, 21.49], [-1.18, -0.06, 20.71], [-0.18, -5.81, 32.99], [-4.49, -1.97, 32.24], [-5.63, -3.89, 31.54], [-0.17, -5.81, 30.67], [-4.49, -1.95, 29.87], [-0.18, -5.81, 28.44], [-4.49, -1.96, 27.6], [-5.62, -3.88, 26.84], [-0.17, -5.8, 26.08], [-4.48, -1.95, 25.25], [-0.17, -5.8, 23.84], [-4.49, -1.95, 23.0], [-5.62, -3.87, 22.27], [-0.16, -5.8, 21.48], [-4.46, -1.89, 20.67], [-3.44, -3.89, 32.99], [-1.24, -3.89, 32.24], [-2.37, -5.81, 31.54], [-3.43, -3.88, 30.67], [-1.23, -3.88, 29.87], [-3.43, -3.89, 28.44], [-1.24, -3.88, 27.6], [-2.37, -5.8, 26.84], [-3.43, -3.88, 26.08], [-1.23, -3.87, 25.25], [-3.43, -3.88, 23.84], [-1.23, -3.87, 22.99], [-2.36, -5.79, 22.27], [-3.42, -3.85, 21.47], [-1.23, -3.87, 20.65]], "relaxed_positions_A": [[-2.36, -1.97, 7.36], [-0.14, -3.14, 7.33], [-3.42, -0.48, 9.35], [-5.51, 0.73, 9.89], [-2.15, -1.32, 11.53], [-0.12, -2.52, 12.25], [-3.38, -0.6, 13.74], [-5.42, 0.56, 14.52], [-2.42, -1.4, 16.02], [-0.17, -2.25, 16.59], [-3.39, 0.26, 19.15], [-6.49, 1.96, 19.16], [-4.48, 1.88, 7.36], [-2.26, 0.7, 7.33], [-5.69, -4.32, 9.35], [-1.27, -6.96, 9.89], [-4.27, 2.52, 11.53], [-2.24, 1.32, 12.25], [-5.5, 3.25, 13.74], [-1.02, 0.52, 14.72], [-4.33, -5.19, 15.87], [-2.33, 1.29, 17.06], [-5.73, -3.84, 17.47], [-0.34, -6.13, 19.12], [-0.24, -5.81, 7.36], [-4.53, -3.14, 7.33], [-1.3, -4.32, 9.35], [-3.39, -3.12, 9.89], [-6.54, -1.32, 11.53], [-4.51, -2.52, 12.25], [-1.25, -4.44, 13.74], [-3.29, -3.26, 14.47], [-6.54, -1.35, 16.13], [-4.38, -1.5, 17.61], [-1.39, -4.0, 18.03], [-3.66, -3.82, 19.1], [-0.13, -1.96, 33.04], [-4.45, 1.89, 32.29], [-5.58, -0.03, 31.59], [-0.13, -1.95, 30.72], [-4.44, 1.91, 29.92], [-0.13, -1.95, 28.49], [-4.45, 1.9, 27.65], [-5.58, -0.02, 26.89], [-0.12, -1.94, 26.13], [-4.44, 1.91, 25.28], [-0.13, -1.95, 23.88], [-4.45, 1.9, 23.02], [-5.58, -0.02, 22.26], [-0.13, -1.95, 21.5], [-4.43, 1.95, 20.7], [-3.39, -0.03, 33.04], [-1.19, -0.03, 32.29], [-2.33, -1.95, 31.59], [-3.38, -0.03, 30.72], [-1.18, -0.02, 29.92], [-3.39, -0.03, 28.49], [-1.19, -0.02, 27.65], [-2.32, -1.94, 26.89], [-3.38, -0.02, 26.13], [-1.18, -0.01, 25.28], [-3.39, -0.02, 23.88], [-1.19, -0.02, 23.03], [-2.32, -1.94, 22.28], [-3.39, -0.01, 21.51], [-1.23, -0.07, 20.72], [-0.21, -5.8, 33.04], [-4.52, -1.95, 32.29], [-5.66, -3.87, 31.59], [-0.2, -5.79, 30.72], [-4.51, -1.94, 29.92], [-0.21, -5.79, 28.49], [-4.52, -1.95, 27.65], [-5.65, -3.86, 26.89], [-0.2, -5.78, 26.13], [-4.51, -1.94, 25.28], [-0.2, -5.79, 23.88], [-4.52, -1.94, 23.03], [-5.65, -3.86, 22.28], [-0.19, -5.79, 21.46], [-4.5, -1.88, 20.68], [-3.46, -3.88, 33.04], [-1.27, -3.88, 32.29], [-2.4, -5.79, 31.59], [-3.46, -3.87, 30.72], [-1.26, -3.86, 29.92], [-3.46, -3.87, 28.49], [-1.26, -3.87, 27.65], [-2.4, -5.79, 26.89], [-3.45, -3.86, 26.13], [-1.25, -3.86, 25.28], [-3.46, -3.87, 23.88], [-1.26, -3.87, 23.03], [-2.39, -5.78, 22.27], [-3.45, -3.84, 21.48], [-1.25, -3.86, 20.67]], "largest_force_eV_per_A": 0.023}, "notes_on_the_results": {"warnings": ["The joined cell has rearranged, moving an atom of Ga in Ga by 1.7 Å, and another search could end elsewhere.", "The crystals have begun to react or mix, and the values include that. These atoms have lost at least half of their shortest bonds to their own crystal, and are bonded to the other: 1 Ga of Ga (from Ga to Co)."]}, "run_times": ["structure search with the learned potential PET-MAD and D3 (96 atoms): 180 s on 16 vCPUs (Intel Xeon).", "r²SCAN+rVV10 relaxation of a slab in our DFT code, 3 runs (36 to 96 atoms): 45 to 582 s each on 16 vCPUs (AMD EPYC, Intel Xeon).", "r²SCAN+rVV10 single point of a slab in our DFT code, 3 runs (36 to 96 atoms): 65 to 189 s each on 16 vCPUs (AMD EPYC, Intel Xeon)."]}